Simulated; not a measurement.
{"formula": "CsK2PdO2", "space_group": "Pnnm", "property": "effective masses", "method": {"name": "r²SCAN+rVV10 without spin–orbit coupling or phonons, as the bare bands' conductivity masses, averaged over each edge's carriers at 300 K", "program": "The DFT code and BoltzTraP2 26.3.1"}, "notes": ["A carrier's mass is the harmonic mean over directions.", "The distance to the next band is the least at one k-point, among the states within 0.1 eV of the edge.", "The masses are averaged over magnetic domains.", "The moments are held in their order, which a real crystal may have lost at 300 K. Another order, even of nearly the same energy, can halve or double a heavy mass.", "The remaining notes are on the crystal's structure and ground state.", "Without a U, the gap in r²SCAN+rVV10 of a compound with moments on an open d shell can be several times too narrow.", "r²SCAN+rVV10 can choose the wrong magnetic order, or give one to a crystal that really has none."], "caution": "Some of these results are doubtful; see the notes after them.", "values": {"electron_mass_mₑ": 9.8, "electron_masses_by_direction_mₑ": {"along a": 7.3, "along c": 12, "along b": 12}, "electron_density_of_states_mass_mₑ": 9.5, "effective_density_of_conduction_states_at_300_K_per_cm3": 7.3e+20, "distance_to_the_next_conduction_band_of_its_spin_eV": 0.0, "hole_mass_mₑ": 11, "hole_masses_by_direction_mₑ": {"along a": 7.1, "along c": 12, "along b": 28}, "hole_density_of_states_mass_mₑ": 13, "effective_density_of_valence_states_at_300_K_per_cm3": 1.1e+21, "distance_to_the_next_valence_band_of_its_spin_eV": 0.0}, "structure": {"cell": {"a": 6.012, "b": 10.282, "c": 4.599}, "sites": [["Cs", "2a", 0, 0, 0], ["K", "4g", 0.4197, 0.2279, 0], ["Pd", "2c", 0, 0.5, 0], ["O", "4g", 0.2267, 0.6343, 0]], "relaxed_in": "r²SCAN+rVV10", "starting_structure": "a calculated one from the Alexandria database"}, "ground_state": {"method": "r²SCAN+rVV10", "program": "dft", "energy_above_hull_meV_per_atom": 60, "magnetic_order": "antiferromagnetic", "kind_of_order_is_decided_in_this_method": false}, "notes_on_the_results": {"notes": ["Two bands of one spin meet at the conduction bottom, to within 5 meV.", "The gap of these bands, 0.31 eV, is well under HSE06's, 1.81, but HSE06 can overstate the gaps of such compounds, so either may be the nearer.", "The real crystal may be a metal, without these band edges.", "The magnetic cell is twice as large as the crystal's primitive cell. That folds the bands, so the next band can be the same one, brought from another wavevector.", "The remaining notes are on the crystal's structure and ground state.", "The magnetic order is undecided, since the lowest states are too close to rank with confidence.", "The gap depends on the order: in r²SCAN+rVV10 and on the same k-points, another state, with a net moment of 1.0 μB per formula unit, has a gap that is 0.07 eV narrower."], "on_the_method": {"known_error": "We have no test on magnets or on bands as narrow as its electrons' and holes', whose masses depend strongly on the functional, and whose real carriers often hop as small polarons."}}, "run_times": {"this_property": ["r²SCAN+rVV10 single point with band energies, 6 runs (24 atoms, 72 k-points, spin-polarised): from 36 s (bands at 1 k-point) to 2.8 min (bands at 320 k-points) on 16 vCPUs (Intel Xeon), summing to 10 min.", "BoltzTraP2, band interpolation and Boltzmann transport (24 atoms, 12 bands, 256 irreducible k-points): 6 s on 4 vCPUs (Intel Xeon).", "Together these used 2.7 vCPU-hours."]}}